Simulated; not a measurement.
{"formula": "MgZnSe2", "space_group": "Pmc2_1", "property": "point defect", "of": {"defect": "Mg on Zn's site"}, "method": {"name": "HSE06 supercell at one k-point, with the atoms held where r²SCAN+rVV10 left them after a search in PBEsol, and corrected for its size", "program": "VASP 6.6.1, with our DFT code for the band gap and the permittivities, and pydefect 0.10.1 for the correction"}, "notes": ["Charges from +2 to −2 were calculated, in a supercell of 48 atoms whose images lie 9.8 Å apart. There, at one mean-value k-point, away from Γ, VASP relaxed 17 defect structures with PBEsol, and then, with r²SCAN+rVV10, the best at each charge that the defect held. A relaxation stops, often at its first step in the second functional, once it is predicted to gain under 4 meV more in the first or 8 meV in the second, and that gain is counted. One that runs out of steps may have up to 50 meV left. The size correction (after Kumagai and Oba) uses a static permittivity of 7.6 to 8.1 by axis.", "VASP then ran HSE06 on one of the defect's structures and on the perfect cell, with the atoms held. Those are the states that were stable in r²SCAN or might become so, and the hybrid hasn't tested any other charge. The valence-band top is the perfect cell's highest level, moved by r²SCAN's step from its k-point to the true top, and the gap of 3.0 eV is HSE06's by our DFT code.", "An electron that might trap itself beside it wasn't sought. Only the nearest neighbours are listed, so longer bonds may be left out.", "The remaining notes are on the crystal's structure and ground state.", "The gap in r²SCAN+rVV10 is typically 20 to 30% too narrow, by our tests."], "caution": "Some of these results are doubtful; see the notes after them.", "values": {"host_band_gap_eV": 3.0, "stable_charges": [0], "transition_levels": []}, "structure": {"cell": {"a": 4.081, "b": 7.11, "c": 6.685}, "sites": [["Mg", "2a", 0, 0.1706, 0], ["Zn", "2b", 0.5, 0.3363, 0.4994], ["Se", "2a", 0, 0.1738, 0.3841], ["Se", "2b", 0.5, 0.3436, 0.8662]], "relaxed_in": "r²SCAN+rVV10", "starting_structure": "a calculated one from the Alexandria database"}, "ground_state": {"method": "r²SCAN+rVV10", "program": "our DFT code", "energy_above_hull_meV_per_atom": 27, "magnetic_order": "none"}, "notes_on_the_results": {"notes": ["The defect is neutral at every Fermi level, with no level found in the gap. No positive state was found to be stable in the gap. No negative state was found to be stable in the gap.", "Counting from the valence-band top, the study from r²SCAN+rVV10's energies, in the same gap, has no level in the gap.", "At a charge of 0, it has 4 Se at 2.56 Å, where Zn had 4 Se at 2.46 Å.", "HSE06 often makes so wide a gap too narrow, by a few tenths of an eV or, in the widest, by over 2 eV, so levels may lie further from one edge or both than is given, and one just inside the true gap may be missed.", "Another form of this crystal is 3 meV per atom lower, so this one may be unstable to a distortion that this supercell can't hold."], "on_the_method": {"known_error": "This sort of defect wasn't checked systematically, but donors' levels deeper than 0.1 eV were 0.3 eV from measured ones on average, and anion vacancies' 0.5 eV."}}, "run_times": {"this_property": ["Our DFT code, r²SCAN single point, 2 runs (8 atoms): 7 s (54 k-points) and 10 s (192 k-points) on 4 vCPUs (AMD EPYC).", "Our DFT code, r²SCAN single point with band energies, 2 runs (8 atoms, 54 k-points): 8 s (bands at 4 k-points) and 16 s (bands at 78 k-points) on 4 vCPUs (AMD EPYC).", "Our DFT code, HSE06 single point (8 atoms, 54 k-points): 43 s on 16 vCPUs (Intel Xeon).", "Our DFT code, r²SCAN single point with band energies (8 atoms, 108 k-points, bands at 4 k-points): 7 s on 4 vCPUs (AMD EPYC).", "Our DFT code, r²SCAN DFPT Γ-point phonons, permittivity and Born charges with their ground state (8 atoms, 90 k-points, further k-points of its own for the field's response): 95 s on 16 vCPUs (Intel Xeon).", "pydefect, finite-size charge corrections, 16 runs: 2 to 3 s each on 4 vCPUs (AMD EPYC), summing to 39 s.", "Its runs, timed or not, include those on the perfect crystal, and the semilocal search for the defect's structures."]}}